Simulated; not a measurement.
{"material": "amorphous Sc₀.₆Y₀.₄O₁.₅ on 4H-SiC", "family": "amorphous insulators on GaN and silicon carbide", "design": {"channel": "4H-SiC", "host": "Sc", "guest": "Y", "share": 0.4, "nitrogen": 0}, "what": "one cell of amorphous Sc₀.₆Y₀.₄O₁.₅", "formula": "Sc24Y16O60", "method": "Quenched from the melt with the learned potential PET-MAD, which also gave the vibrations, and relaxed with its cell in r²SCAN (our DFT code). The gap with vibrations is from one snapshot, so its difference from the gap at rest is noisy. A gap is at Γ. It passes over one filled level for every 20 anions, and up to as many empty ones that are spread over fewer than ten atoms. The optical permittivity is from r²SCAN in VASP.", "check_against_measurements": {"summary": "Barriers for holes were compared with 18 photoemission values from three groups, mostly of simple oxides on GaN. A change of insulator within one group's values was 0.63 eV off, against 1.03 eV for predicting no change, but among the metal oxides alone it was hardly better than predicting no change. Barriers for electrons failed the same check (1.6 eV off, no better than no change), and oxynitrides, the interface's own dipole and the other properties are unchecked.", "properties": {"barrier for holes": {"bar": "missed, with an error in a change of 0.63 eV, where 0.5 was allowed and predicting no change gives 1.03", "least_change_taken_as_resolved": "0.65 eV"}}, "failed": {"barrier for electrons": "an error in a change of 1.63 eV, against a bar of 0.50 and 1.60 for predicting no change"}}, "known_limit": "Against 12 measured cases on GaN and SiC, ten of this method's conduction edges were within about 0.8 eV, as often high as low. MgO's was about 3 eV too low, and that of an oxide of Al and Ti 1.5 eV too high. So a change in the barrier for electrons between insulators was no better than predicting none.", "caveats": ["By our own rule, a cell is partly crystallised if its cations' strongest Bragg peak is over half a perfect crystal's. Glassy ones have 0.15 to 0.4 of it, and some lie between.", "The hybrid's gaps of these glasses can miss those of real films by about 2 eV either way. Silica's is 9.9 eV against a measured 8.9 (Afanas'ev and Stesmans, 2000), and MgO's barriers on GaN are 2.3 eV for holes and 0.1 for electrons, against a measured 1.2 and 2.8 (Supardan and colleagues, 2019)."], "quench_ps": 13.8, "partly_crystallised": true, "density_g_cm3": 4.204, "optical_permittivity_zz": 3.944, "gap_ev": {"r2scan": 4.246, "hse06": 5.321, "dielectric_dependent_pbe0": 6.103, "dielectric_dependent_pbe0_with_vibrations": 5.775}, "cations": {"Sc": {"anions_around": 5.875, "median_bond_angstrom": 2.112}, "Y": {"anions_around": 6.375, "median_bond_angstrom": 2.278}}, "largest_force_left_ev_angstrom": 0.031, "structure_from_learned_potential": {"lattice_angstrom": [[11.124, 0.0, 0.0], [0.0, 11.124, 0.0], [0.0, 0.0, 11.124]], "sites_fractional": [["O", 0.1679, 0.1476, 0.5623], ["Sc", 0.2919, 0.2938, 0.0029], ["Sc", 0.4351, 0.8121, 0.1838], ["Sc", 0.9142, 0.6648, 0.2434], ["O", 0.1733, 0.3863, 0.715], ["O", 0.2182, 0.6385, 0.397], ["O", 0.9425, 0.6418, 0.5461], ["Sc", 0.7137, 0.6797, 0.961], ["Sc", 0.3634, 0.0744, 0.1626], ["Y", 0.574, 0.5638, 0.3188], ["O", 0.6921, 0.2098, 0.1846], ["O", 0.3455, 0.4558, 0.9402], ["Sc", 0.2802, 0.2303, 0.6792], ["Y", 0.0073, 0.56, 0.7106], ["O", 0.864, 0.6442, 0.0676], ["O", 0.3706, 0.2146, 0.8368], ["O", 0.0491, 0.5512, 0.2027], ["O", 0.4546, 0.2116, 0.0553], ["Sc", 0.5516, 0.1914, 0.8775], ["O", 0.5326, 0.4873, 0.1364], ["Y", 0.8017, 0.0153, 0.7988], ["Sc", 0.7514, 0.4442, 0.8083], ["O", 0.9715, 0.9162, 0.8182], ["O", 0.1102, 0.622, 0.881], ["O", 0.1047, 0.3416, 0.0071], ["Y", 0.0146, 0.2841, 0.5284], ["O", 0.2106, 0.8894, 0.8304], ["Y", 0.0767, 0.2273, 0.2105], ["O", 0.7516, 0.8475, 0.9217], ["Sc", 0.2706, 0.531, 0.7983], ["O", 0.5645, 0.7417, 0.0461], ["O", 0.6701, 0.4503, 0.6423], ["Y", 0.099, 0.0019, 0.6797], ["O", 0.7305, 0.9119, 0.3762], ["O", 0.5031, 0.9925, 0.8474], ["O", 0.1529, 0.133, 0.8135], ["O", 0.0053, 0.7964, 0.3342], ["Sc", 0.2501, 0.7721, 0.9723], ["O", 0.636, 0.6388, 0.5128], ["O", 0.7144, 0.9443, 0.63], ["O", 0.1839, 0.6389, 0.6362], ["Y", 0.5888, 0.2933, 0.5448], ["Sc", 0.974, 0.4592, 0.0635], ["O", 0.6313, 0.3774, 0.3578], ["Y", 0.3109, 0.0252, 0.4623], ["O", 0.6612, 0.325, 0.9177], ["Sc", 0.7869, 0.2368, 0.0216], ["O", 0.3888, 0.4686, 0.3722], ["O", 0.1691, 0.3807, 0.437], ["Sc", 0.465, 0.5813, 0.9951], ["O", 0.9127, 0.144, 0.9197], ["O", 0.3542, 0.9112, 0.0248], ["Y", 0.6132, 0.055, 0.3107], ["O", 0.0909, 0.8365, 0.0568], ["O", 0.3304, 0.6694, 0.1113], ["O", 0.3424, 0.0107, 0.6703], ["O", 0.9314, 0.1065, 0.648], ["O", 0.3914, 0.2517, 0.5349], ["O", 0.0119, 0.0573, 0.1534], ["Sc", 0.8012, 0.2911, 0.3232], ["O", 0.6014, 0.1655, 0.7004], ["O", 0.8771, 0.3967, 0.4445], ["O", 0.2664, 0.3406, 0.1889], ["O", 0.2321, 0.1148, 0.0414], ["O", 0.5315, 0.9715, 0.1561], ["Sc", 0.5919, 0.9279, 0.9897], ["Sc", 0.5551, 0.6068, 0.6749], ["Sc", 0.797, 0.5429, 0.4987], ["Y", 0.243, 0.536, 0.2315], ["O", 0.6857, 0.0865, 0.9559], ["Sc", 0.2753, 0.5118, 0.5137], ["Y", 0.8364, 0.0304, 0.4892], ["O", 0.5161, 0.7525, 0.3289], ["Sc", 0.6087, 0.8177, 0.4743], ["O", 0.7117, 0.1689, 0.446], ["Sc", 0.5373, 0.996, 0.6607], ["O", 0.177, 0.8799, 0.5351], ["O", 0.3591, 0.6842, 0.8512], ["Sc", 0.0931, 0.726, 0.481], ["Y", 0.314, 0.7953, 0.6845], ["O", 0.6064, 0.5738, 0.8578], ["Sc", 0.3154, 0.29, 0.3651], ["O", 0.3124, 0.9197, 0.273], ["O", 0.9192, 0.3886, 0.6935], ["O", 0.5034, 0.7914, 0.6415], ["O", 0.455, 0.182, 0.2948], ["O", 0.9492, 0.175, 0.3764], ["O", 0.8772, 0.389, 0.9319], ["Y", 0.1161, 0.9215, 0.2384], ["O", 0.8474, 0.6167, 0.8187], ["O", 0.9025, 0.3278, 0.1654], ["O", 0.5058, 0.9838, 0.4742], ["Sc", 0.3251, 0.0317, 0.8738], ["Y", 0.0634, 0.026, 0.9699], ["Sc", 0.5417, 0.3089, 0.185], ["O", 0.22, 0.1272, 0.3098], ["Y", 0.0185, 0.2853, 0.8328], ["O", 0.7769, 0.5977, 0.324], ["O", 0.3982, 0.5262, 0.654], ["Y", 0.9635, 0.7504, 0.9239]]}, "structure_after_r2scan": {"lattice_angstrom": [[11.146, 0.093, 0.419], [0.093, 11.107, -0.037], [0.419, -0.037, 11.062]], "sites_fractional": [["O", 0.1816, 0.1536, 0.5491], ["Sc", 0.2849, 0.2926, 0.0094], ["Sc", 0.4364, 0.8055, 0.1879], ["Sc", 0.9312, 0.6877, 0.2346], ["O", 0.1809, 0.3855, 0.735], ["O", 0.2426, 0.6279, 0.3902], ["O", 0.9618, 0.6309, 0.5455], ["Sc", 0.7233, 0.685, 0.9547], ["Sc", 0.3588, 0.0743, 0.1622], ["Y", 0.61, 0.5741, 0.3009], ["O", 0.6735, 0.2194, 0.1897], ["O", 0.3449, 0.4576, 0.9565], ["Sc", 0.2829, 0.2281, 0.682], ["Y", 0.0277, 0.5464, 0.7036], ["O", 0.8663, 0.6574, 0.0665], ["O", 0.3611, 0.2163, 0.8456], ["O", 0.0535, 0.5603, 0.1955], ["O", 0.4456, 0.2187, 0.0669], ["Sc", 0.5433, 0.1957, 0.8788], ["O", 0.5437, 0.4872, 0.1341], ["Y", 0.8031, 0.014, 0.7976], ["Sc", 0.7605, 0.4464, 0.805], ["O", 0.974, 0.9158, 0.8175], ["O", 0.123, 0.6171, 0.8733], ["O", 0.0968, 0.341, 0.0156], ["Y", 0.0023, 0.2755, 0.5293], ["O", 0.212, 0.8855, 0.8349], ["Y", 0.0629, 0.2204, 0.2035], ["O", 0.7427, 0.8522, 0.9098], ["Sc", 0.2817, 0.5248, 0.8047], ["O", 0.5673, 0.7393, 0.049], ["O", 0.6839, 0.4633, 0.6421], ["Y", 0.1021, 0.003, 0.6751], ["O", 0.7318, 0.9136, 0.3658], ["O", 0.4999, 0.0015, 0.8428], ["O", 0.1466, 0.1305, 0.8125], ["O", 0.0184, 0.8019, 0.3454], ["Sc", 0.2588, 0.7713, 0.977], ["O", 0.6469, 0.6432, 0.5052], ["O", 0.7123, 0.9555, 0.6319], ["O", 0.201, 0.6299, 0.6296], ["Y", 0.5802, 0.3175, 0.5517], ["Sc", 0.962, 0.4612, 0.0758], ["O", 0.6256, 0.3896, 0.362], ["Y", 0.3135, 0.0115, 0.4524], ["O", 0.6624, 0.3228, 0.9011], ["Sc", 0.7698, 0.2412, 0.0207], ["O", 0.385, 0.4331, 0.3414], ["O", 0.1571, 0.3905, 0.4596], ["Sc", 0.4741, 0.579, 0.9958], ["O", 0.9057, 0.1449, 0.9232], ["O", 0.3617, 0.9093, 0.022], ["Y", 0.61, 0.0579, 0.3049], ["O", 0.0893, 0.8299, 0.0605], ["O", 0.3345, 0.67, 0.1114], ["O", 0.3391, 0.0211, 0.6697], ["O", 0.9339, 0.0971, 0.6358], ["O", 0.38, 0.3013, 0.5431], ["O", 0.996, 0.0498, 0.154], ["Sc", 0.7896, 0.2909, 0.3278], ["O", 0.5759, 0.1808, 0.6932], ["O", 0.8639, 0.3887, 0.4529], ["O", 0.2427, 0.325, 0.1979], ["O", 0.2235, 0.1067, 0.0428], ["O", 0.526, 0.9703, 0.1573], ["Sc", 0.58, 0.928, 0.9835], ["Sc", 0.5637, 0.6141, 0.677], ["Sc", 0.8101, 0.5499, 0.4985], ["Y", 0.2453, 0.5258, 0.2251], ["O", 0.6743, 0.0896, 0.9534], ["Sc", 0.2986, 0.4956, 0.509], ["Y", 0.8292, 0.0311, 0.4807], ["O", 0.5195, 0.7475, 0.3288], ["Sc", 0.6065, 0.8181, 0.4674], ["O", 0.6967, 0.1703, 0.4459], ["Sc", 0.5348, 0.0069, 0.6564], ["O", 0.1895, 0.8701, 0.5416], ["O", 0.37, 0.6801, 0.8488], ["Sc", 0.1122, 0.7172, 0.4769], ["Y", 0.3161, 0.7874, 0.683], ["O", 0.6172, 0.5789, 0.8574], ["Sc", 0.2824, 0.2738, 0.3783], ["O", 0.309, 0.912, 0.2748], ["O", 0.926, 0.3796, 0.6997], ["O", 0.5067, 0.7955, 0.6395], ["O", 0.4325, 0.1663, 0.3117], ["O", 0.9401, 0.1743, 0.3741], ["O", 0.87, 0.3968, 0.9431], ["Y", 0.1169, 0.9292, 0.2369], ["O", 0.8638, 0.6167, 0.8171], ["O", 0.8915, 0.3269, 0.1712], ["O", 0.5049, 0.9801, 0.4708], ["Sc", 0.3198, 0.0313, 0.8723], ["Y", 0.0538, 0.021, 0.9694], ["Sc", 0.5148, 0.3216, 0.2133], ["O", 0.2003, 0.1121, 0.3048], ["Y", 0.0202, 0.2883, 0.8452], ["O", 0.8027, 0.599, 0.3176], ["O", 0.4169, 0.5253, 0.6491], ["Y", 0.9792, 0.7445, 0.917]]}, "run_times": ["r²SCAN and HSE06 on the channel's crystal in our DFT code (8 atoms): 8 s on 16 vCPUs (Intel Xeon).", "melt, quench and vibrations of the glass with PET-MAD, 6 runs (100 atoms): 2,386 to 2,491 s each on 4 vCPUs (AMD EPYC).", "r²SCAN relaxation of the glass in our DFT code, 6 runs (100 atoms): 140 to 402 s each on 16 vCPUs (AMD EPYC, Intel Xeon).", "levels of the glass in our DFT code, once with HSE06 and twice with dielectric-dependent PBE0, 6 runs (100 atoms): 221 to 456 s each on 16 vCPUs (AMD EPYC, Intel Xeon).", "melt and quench of the insulator on the channel with PET-MAD, 10 runs (280 atoms): 610 to 1,450 s each on 16 vCPUs (AMD EPYC, Intel Xeon).", "r²SCAN relaxation of the stack in our DFT code, 10 runs (376 atoms): 204 to 791 s each on 16 vCPUs (AMD EPYC, Intel Xeon)."]}